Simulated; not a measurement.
{"formula": "AgTcH2Cl8", "space_group": "P-1", "property": "band gap", "method": {"name": "HSE06, without phonons or spin–orbit coupling", "program": "dft", "known_error": "In our one test on a magnet of a 4d or 5d metal HSE06's gap was about 2 eV wider than the measured one, and in 44 magnetic insulators of 3d metals it missed by 0.7 eV on average."}, "notes": ["Whether the gap is direct is judged in the zone of the magnetic cell, which is twice as large as the crystal's primitive cell and folds its bands.", "The remaining notes are on the crystal's structure and ground state.", "r²SCAN+rVV10 can choose the wrong magnetic order, or give one to a crystal that really has none."], "structure": {"cell": {"a": 5.764, "b": 6.212, "c": 7.458, "alpha": 92.9, "beta": 88.4, "gamma": 90.87}, "sites": [["Ag", "1a", 0, 0, 0], ["Tc", "1b", 0, 0, 0.5], ["H", "2i", 0.259, 0.318, 0.2277], ["Cl", "2i", 0.2274, 0.813, 0.2818], ["Cl", "2i", 0.2353, 0.8711, 0.7234], ["Cl", "2i", 0.245, 0.3064, 0.4749], ["Cl", "2i", 0.2671, 0.3149, 0.0415]], "relaxed_in": "r²SCAN+rVV10", "starting_structure": "a calculated one from the Alexandria database"}, "values": {"band_gap_eV": 1.03, "gap_type": "indirect, but nearly direct", "least_direct_gap_eV": 1.05}, "ground_state": {"method": "r²SCAN+rVV10", "program": "dft", "energy_above_hull_meV_per_atom": 21, "band_gap_eV": 0.16, "magnetic_order": "antiferromagnetic"}, "run_times": {"this_property": ["HSE06 single point with band energies (24 atoms, 18 k-points, bands at 8 k-points, spin-polarised): 40 s on 32 vCPUs (Intel Xeon)."]}}